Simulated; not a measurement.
{"formula": "Na2CeYF8", "space_group": "I-4m2", "property": "relaxed structure and formation energy", "method": {"name": "r²SCAN+U (U = 1 eV on Ce)", "program": "dft", "known_error": "On oxides and halides of Ce and uranium in our tests, it missed measured formation enthalpies by 0.04 eV per atom on average."}, "notes": ["A learned potential took the relaxation's first steps, and DFT finished it. No distortion of lower symmetry was looked for, except any that an order of spins or orbitals brings, so the crystal may be unstable against one.", "The hull is built from a list of measured and predicted phases of these elements, in the same method. Most of those were relaxed by a learned potential and then loosely by DFT, which in a few left the potential's cell as it was.", "The energies of the metals with a U, and of O₂, F₂ and Cl₂, each have a shift that is fitted to measured formation enthalpies.", "In our tests on fluorides of Cr and Co, the method favoured the metal's higher valence by about 0.2 eV per metal atom, which bears on the energy above the hull.", "A label such as Na1 counts that element's sites, in the structure's order.", "The formation energy is relative to bcc Na, Ce's fitted energy, hcp Y (ferromagnetic in r²SCAN, unlike the real metal; the moments lower that metal by about 40 meV per Y atom) and F₂'s fitted energy.", "Our list of phases has no other structure of this formula, so none was compared.", "The electrons with a U may settle in several states, and this is the lowest that a search found in this cell. The moment on Ce is the spin alone, without the orbital moment, which opposes the spin and is usually larger.", "In our tests on UO₂, CeO₂ and CeF₃, the gap in r²SCAN+U was about 1 to 3 eV too narrow (against the measured gaps in Chen and Kaltsoyannis, J. Phys. Chem. C 126, 11426, 2022; Lukens et al., Chemical Science, 2023; and Itoh et al., Journal of Luminescence, 2009).", "r²SCAN+U can choose the wrong magnetic order, or give one to a crystal that really has none."], "caution": "Some of these results are doubtful; see the notes after them.", "values": {"formation_energy_eV_per_atom": -3.977, "energy_above_hull_meV_per_atom": 27, "band_gap_eV": 1.98, "gap_is_direct": false, "least_direct_gap_eV": 2.0, "density_g_per_cm3": 4.26, "volume_Å3_per_atom": 13.87, "magnetic_order": "ferromagnetic", "kind_of_order_is_decided_in_this_method": false, "net_moment_μB_per_formula_unit": 1.0, "dimensions_of_bonding": 3, "is_polar": false, "nearest_neighbours_Å": {"Y–F": 2.29, "Ce–F": 2.39, "Na–F": 2.42}, "neighbours": {"Na1": "8 F at 2.42 Å [NaF₈ cube]", "Na2": "8 F at 2.43 Å [NaF₈ cube]", "Ce": "8 F at 2.39 Å [CeF₈ cube]", "Y": "8 F at 2.29 Å [YF₈ cube]", "F": "1 Y at 2.29 Å, 1 Ce at 2.39 Å and 2 Na at 2.42 and 2.43 Å"}, "shortest_distances_of_other_pairs_Å": {"Na–Na": 3.89, "Na–Ce": 3.89, "Na–Y": 3.89, "Ce–Y": 3.89}, "lowest_mixture_of_other_formulas": [{"formula": "NaCeF4", "space_group": "P3", "share_of_atoms": 0.5, "formation_energy_eV_per_atom": -3.984, "structure_is_by_analogy": true}, {"formula": "NaYF4", "space_group": "P3", "share_of_atoms": 0.5, "formation_energy_eV_per_atom": -4.025, "structure_is_from": "the Materials Project"}], "energy_above_that_mixture_meV_per_atom": 27}, "structure": {"cell": {"a": 5.507, "c": 10.979}, "sites": [["Na", "2a", 0, 0, 0], ["Na", "2c", 0, 0.5, 0.25], ["Ce", "2b", 0, 0, 0.5], ["Y", "2d", 0, 0.5, 0.75], ["F", "16j", 0.2363, 0.2588, 0.6287]], "relaxed_in": "r²SCAN+U (U = 1 eV on Ce)", "before_relaxation": {"source": "a calculated one from the Alexandria database", "space_group": "I-4m2", "cell": {"a": 5.58, "c": 11.094}, "sites": [["Na", "2a", 0, 0, 0], ["Na", "2c", 0, 0.5, 0.25], ["Ce", "2b", 0, 0, 0.5], ["Y", "2d", 0, 0.5, 0.75], ["F", "16j", 0.2338, 0.2576, 0.6283]]}}, "notes_on_the_results": {"notes": ["The lowest orders that were compared lie within 1 meV per magnetic atom of each other, so in this method the crystal would order only below about 10 K, if at all, unless other pairs of spins couple more strongly.", "Through its 8 F, each Na shares edges with 4 Na, 4 Ce and 4 Y. Through its 8 F, Ce shares edges with 8 Na and 4 Y. Through its 8 F, Y shares edges with 8 Na and 4 Ce.", "The magnetic order is undecided, since the lowest states are too close to rank with confidence.", "Occupations of the f shells' natural orbitals, out of 1 for each spin, with U = 1 eV on Ce: Ce, majority 1.00, 0.03, 0.01 × 5 and minority 0.03, 0.01 × 6.", "The band gap is indirect, from the zone-boundary point k = (0.5, 0.5, 0.5) to Γ. Both edges of the gap belong to the majority spin. The least direct gap within one spin lies at Γ. Here k is in the reciprocal axes of the conventional cell."]}, "run_times": {"relaxation_and_ground_state": ["The learned potential PET-MAD, first guess at the structure, which DFT may not use (12 atoms): 16 s on 4 vCPUs (AMD EPYC).", "r²SCAN+U single point, 11 runs: from 8 s (12 atoms, 32 k-points, light settings) to 70 s (24 atoms, 16 k-points, spin-polarised, light settings) on 4 vCPUs (Intel Xeon), summing to 7.1 min.", "r²SCAN+U single point (24 atoms, 128 k-points, spin-polarised): 40 s on 16 vCPUs (Intel Xeon).", "r²SCAN+U search for the lowest filling of the orbitals, 2 runs (12 atoms, 16 k-points, spin-polarised, light settings): 9 to 26 s each on 4 vCPUs (Intel Xeon).", "r²SCAN+U relaxation (12 atoms, 75 k-points, spin-polarised, 5 steps): 84 s on 4 vCPUs (Intel Xeon).", "r²SCAN+U single point with band energies (12 atoms, 256 k-points, bands at 61 k-points, spin-polarised): 34 s on 16 vCPUs (Intel Xeon).", "r²SCAN+U single point with band energies (12 atoms, 256 k-points, bands at 21 k-points, spin-polarised): 72 s on 4 vCPUs (Intel Xeon).", "Together these used 62 vCPU-minutes."]}}